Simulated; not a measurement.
{"formula": "ZrTi3Se8", "space_group": "R-3m", "property": "optical response and colour of a metal", "method": {"name": "r²SCAN+rVV10", "program": "dft", "known_error": "In our tests on 21 metals, its reflectance near 633 nm missed the measured one by 4 percentage points in the median, but by 19 to 28 in copper, TiN and AuAl₂, and in an earlier test by 38 in VN."}, "notes": ["The spectrum is that of independent particles, without local fields or spin–orbit coupling. The free electrons' damping isn't calculated, but taken as 0.1 eV. The transitions between bands are smeared by 0.1 eV, and their lifetimes, which would smooth peaks and dips, are left out.", "A reflectance is a flat surface's at normal incidence, and the colour is that of its mirror reflection in daylight. They and ε are means over polarisations. The film is free-standing and has that mean ε, and the sunlight is AM1.5G. The sphere is far smaller than the wavelength, and a value for a range is a mean over photon energy. The dip is the lowest clear local minimum from 390 to 750 nm, and its place is only rough.", "Local fields would change ε most for light polarised perpendicular to its layers."], "caution": "Some of these results are doubtful; see the notes after them.", "values": {"unscreened_plasma_energy_of_free_electrons_eV": null, "polarisation_of_plasmon_and_onset": "none, as they are those of the mean ε", "lowest_plasmon_eV": null, "interband_onset_eV": null, "reflectance_percent": {"450 nm": 26, "550 nm": 32, "633 nm": 47, "650 nm": 50}, "permittivity_at_633_nm": {"ε1": -1.4, "ε2": 9.5}, "dip_in_reflectance": {"wavelength_nm": 490, "reflectance_percent": 23}, "interband_ε2": {"0.5 eV": 2.4, "0.75 eV": 9.0, "1 eV": 9.2, "1.25 eV": 10, "1.5 eV": 24, "2 eV": 8.6, "3 eV": 5.0, "5 eV": 8.8}, "plasmonic_quality_−ε1/ε2_at_633_nm": 0.15, "colour_CIELAB": {"L*": 65, "a*": 13, "b*": 13, "C*": 18}, "sunlight_absorbed_by_an_opaque_piece_percent": 60, "daylight_through_a_10_nm_film_percent": 56, "width_of_hyperbolic_range_eV": 0.0, "absorption_of_a_small_sphere_in_water_um2_per_um3": {"400 to 700 nm": 16, "700 to 1350 nm": 3.0}, "mean_interband_ε2_from_800_to_2500_nm": 11}, "structure": {"cell": {"a": 7.22, "c": 18.859}, "sites": [["Zr", "3a", 0, 0, 0], ["Ti", "9e", 0.5, 0, 0], ["Se", "6c", 0, 0, 0.2539], ["Se", "18h", 0.1605, 0.8395, 0.5848]], "relaxed_in": "r²SCAN+rVV10", "starting_structure": "a calculated one from the Alexandria database"}, "ground_state": {"method": "r²SCAN+rVV10", "program": "dft", "energy_above_hull_meV_per_atom": 26, "magnetic_order": "none"}, "notes_on_the_results": {"notes": ["In this method it is a semimetal, whose few free carriers depend on how the Fermi level is smeared. Their plasma energy comes out about 0.9 eV (1.1 across c and 0.3 along c), which is too rough to count as a value, and the plasmon gets none either.", "Up to 8 eV, the mean ε₂ of the transitions between bands has local peaks of 30 at 1.6 eV, 12 at 3.7 eV and 3.9 at 7.4 eV. It is already over 1 at 0.3 eV, the lowest energy that is looked at, so no onset is given.", "At 633 nm, by axis, ε is −5.6 + 11i across c and 7.0 + 6.3i along c. Depending on the polarisation, it reflects 57% across c and 29% along c, a contrast of 28 points.", "Between 0.5 and 5 eV, a small sphere of it in water absorbs with its most prominent peak at 2.24 eV, where its cross-section for each volume is 24 μm² per μm³ and ε is −0.77 + 6.3i for the polarisation that absorbs most. By 5 eV that cross-section has risen further, to 52. The sphere's plasmon needs ε₁ near −3.5 and a small ε₂.", "From 5.98 eV to 6.93 eV, ε₁ is negative for one polarisation and positive for another, and that is the widest of several such stretches. But to count as hyperbolic it has to be larger in size than ε₂ in both, and no such range is 0.05 eV wide. Within that stretch it comes nearest at 6.80 eV, where ε is −0.62 + 2.4i across c and 0.96 + 3.7i along c.", "The remaining notes are on the crystal's structure and ground state.", "The crystal's relaxation began in space group C2/m with 12 atoms in the primitive cell, and ended within 0.03 Å of the higher symmetry of space group R-3m.", "The ground state's bands, in r²SCAN+rVV10, touch or overlap only slightly, and that functional can close a real gap."]}, "run_times": {"this_property": ["r²SCAN+rVV10 single point with independent-particle optics (12 atoms, 6×6×6 k-mesh, 100 empty bands, k·p interpolation between the k-points): 1.8 h on 16 vCPUs (AMD EPYC)."]}}